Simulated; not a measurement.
{"formula": "BaPtBr5", "space_group": "C2/c", "property": "Bader charges", "method": {"name": "r²SCAN+rVV10, with Bader's analysis of the density", "program": "our DFT code", "known_error": "In our tests on over 100 crystals, our DFT code's and VASP's mean charges of an element differed by 0.01 e in the median, and by about 0.3 e at most, in perchlorates, where our DFT code's match a calculation with all the electrons."}, "notes": ["A Bader charge is not an oxidation state: in a salt it's usually smaller, and in an alloy it also counts how the atoms share the space.", "Our own script averages the atoms' charges, and gives any maximum of the density on a bond between two like atoms of a non-metal or metalloid to those atoms.", "Electrons between the atoms, as in an electride, count as an atom's unless the density has a maximum there.", "The values leave out spin–orbit coupling."], "caution": "The crystal's structure or ground state is in some doubt; see the notes after the results.", "structure": {"cell": {"a": 11.744, "b": 6.857, "c": 11.062, "beta": 113.7}, "sites": [["Ba", "4e", 0, 0.4821, 0.25], ["Pt", "4a", 0, 0, 0], ["Br", "4e", 0, 0.9722, 0.25], ["Br", "8f", 0.1234, 0.3017, 0.5479], ["Br", "8f", 0.1882, 0.1966, 0.1156]], "relaxed_in": "r²SCAN+rVV10", "starting_structure": "a calculated one from the Alexandria database"}, "values": {"mean_charges_e": {"Ba": 1.6, "Pt": 0.51, "Br": -0.42}, "mean_basin_volumes_Å3": {"Ba": 28.2, "Pt": 17.8, "Br": 31.6}}, "ground_state": {"method": "r²SCAN+rVV10", "program": "our DFT code", "energy_above_hull_meV_per_atom": 47, "magnetic_order": "none"}, "notes_on_the_results": {"notes": ["The remaining notes are on the crystal's structure and ground state.", "The crystal's relaxation moved far from the starting structure.", "The crystal's strongest bonds, judged by their lengths, formed layers before its relaxation, and now form a three-dimensional network.", "The ground state's bands, in r²SCAN+rVV10, touch or overlap only slightly, and that functional can close a real gap."]}, "run_times": {"this_property": ["Our DFT code, r²SCAN+rVV10 single point with Bader charges (14 atoms, 240 k-points): 29 s on 16 vCPUs (Intel Xeon)."]}}